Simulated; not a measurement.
{"formula": "In2V3Cl8", "space_group": "C2/m", "property": "altermagnetism and spin splitting", "method": {"name": "r²SCAN+U+rVV10 (U = 1 eV on V)", "program": "dft", "known_error": "Its classing of a given order agreed with a second analysis for all 137 antiferromagnets in our tests, so it is as sure as the calculated order and structure."}, "notes": ["In the calculated order, spins are opposed in all of the V2–V2 pairs at 3.58 Å and in all of the V1–V2 pairs at 3.66 Å. An element's sites are numbered as they come in the structure. The real crystal's pattern can be another.", "The remaining notes are on the crystal's structure and ground state.", "In our tests on five chlorides and bromides, the gap in r²SCAN with a U was up to 1.5 eV too narrow.", "r²SCAN+U+rVV10 can choose the wrong magnetic order, or give one to a crystal that really has none."], "structure": {"cell": {"a": 15.637, "b": 7.291, "c": 6.302, "beta": 106.33}, "sites": [["In", "4i", 0.2791, 0, 0.8456], ["V", "2a", 0, 0, 0], ["V", "4h", 0, 0.2546, 0.5], ["Cl", "4i", 0.092, 0, 0.3973], ["Cl", "4i", 0.4007, 0, 0.5665], ["Cl", "8j", 0.0918, 0.2393, 0.8917]], "relaxed_in": "r²SCAN+U+rVV10 (U = 1 eV on V)", "starting_structure": "a calculated one from the Alexandria database"}, "values": {"is_altermagnet": false, "largest_spin_moment_within_a_sphere_μB": 2.47}, "ground_state": {"method": "r²SCAN+U+rVV10", "program": "dft", "energy_above_hull_meV_per_atom": 44, "magnetic_order": "antiferromagnetic"}, "notes_on_the_results": {"notes": ["It isn't an altermagnet, since a translation takes one spin's atoms to the other's, which makes the two spins' bands the same at every k-point. None of the orders that were searched is one."]}}